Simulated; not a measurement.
{"formula": "SrZn3Ti4O12", "space_group": "Im-3", "property": "orbital make-up of the electronic states", "method": {"name": "r²SCAN, with Löwdin's projections of the states", "program": "our DFT code", "known_error": "In our tests on 61 crystals, our DFT code and VASP agreed within 0.05 eV on a centre and 1 point on a share nine times in ten, but another choice of orbitals often changes a share by 10 to 60% of itself, and typically moves a centre by 0.1 eV, or by 0.3 for an early metal's d and 0.7 for a metal's p."}, "notes": ["Our DFT code projects the states on free atoms' orbitals, made orthogonal by Löwdin's method, and our own script averages over energy, so counts and shares are approximate.", "A shell's centre is the mean energy of the middle 80% of its filled states, over all its element's atoms, and its marks are the means around their 10% and 90% points. Its count includes its share of the bonds, so a formally empty shell has one too.", "What a shell has below the lowest energy that is counted, as in the 2s bands of N, O and F, is left out, so its count can be short.", "In our tests against measurement (in arXiv:1505.05245 and arXiv:2007.11150), r²SCAN put the d states of Zn and Cd 1.6 to 3.2 eV too high.", "Energies are from the valence-band top, and states are counted down to −12 eV, or −17 for Zn 3d. A shell may have gaps between its marks, so its centre is a mean and needn't be a level. Weight in a distant band can pull a mark far out, and the centre too.", "The shares of the highest filled and the lowest empty state are means over any states that are degenerate with them. Those within 0.3 eV can differ, since a flatter band nearby can outweigh that state.", "The rest of the states lies in shells that aren't named, such as most elements' outer s, or in no orbital, as between the atoms. Most metals' empty p shells aren't projected on, so their neighbours' counts and shares take in part of that weight.", "The empty d shell of Sr is projected on for the shares, and not for the counts.", "The d shell of Sr is wide enough to take in part of the neighbours' states, so its weight in the filled states can be too high.", "The remaining notes are on the crystal's structure and ground state.", "The gap in r²SCAN is typically 20 to 30% too narrow, by our tests."], "values": {"filled_shells": {"Zn 3d": {"electrons_per_atom": 9.9, "centre_eV": -4.85, "lower_mark_eV": -5.5, "upper_mark_eV": -2.9}, "Ti 3d": {"electrons_per_atom": 2.0, "centre_eV": -3.44, "lower_mark_eV": -5.3, "upper_mark_eV": -1.2}, "O 2p": {"electrons_per_atom": 5.0, "centre_eV": -2.65, "lower_mark_eV": -5.1, "upper_mark_eV": -0.8}}, "shares_within_0.3_eV_of_the_valence_band_top_percent": {"O 2p": 79, "Zn 3d": 15, "Ti 3d": 4, "the rest": 2}, "shares_within_0.3_eV_of_the_conduction_band_bottom_percent": {"Ti 3d": 95, "O 2p": 4}, "shares_of_the_highest_filled_state_percent": {"O 2p": 83, "Zn 3d": 15, "the rest": 2}, "shares_of_the_lowest_empty_state_percent": {"Ti 3d": 100}}, "structure": {"cell": {"a": 7.469}, "sites": [["Sr", "2a", 0, 0, 0], ["Zn", "6b", 0, 0.5, 0.5], ["Ti", "8c", 0.25, 0.25, 0.25], ["O", "24g", 0, 0.1861, 0.3023]], "relaxed_in": "r²SCAN", "starting_structure": "a calculated one from the Open Quantum Materials Database"}, "ground_state": {"method": "r²SCAN", "program": "our DFT code", "energy_above_hull_meV_per_atom": 50, "magnetic_order": "none"}, "run_times": {"this_property": ["Our DFT code, r²SCAN single point with density of states, 2 runs (20 atoms, 5×5×5 k-mesh, 11×11×11 k-mesh for the density of states): 13 s each on 16 vCPUs (AMD EPYC).", "Of these, the runs added for the analysis of the shells (methods run: r²SCAN) used 3.5 vCPU-minutes.", "Of these, the runs added for the analysis of the band edges (methods run: r²SCAN) used 3.5 vCPU-minutes.", "A calculation may also rest on runs that weren't added for it."]}}